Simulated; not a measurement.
{"formula": "YbGa2", "space_group": "P6_3/mmc", "property": "relaxed structure and formation energy", "method": {"name": "r²SCAN", "program": "our DFT code", "known_error": "On alloys and other crystals with few anions or none in our tests, it missed measured formation enthalpies by 0.05 eV per atom and volumes by 1.5% on average."}, "notes": ["The hull is built from a list of measured and predicted phases of these elements, in the same method. Most of those were relaxed by a learned potential and then loosely by DFT, which in a few left the potential's cell as it was.", "The states at the Fermi level are averaged over about 0.1 eV.", "The formation energy is relative to fcc Yb and α-Ga.", "r²SCAN binds trivalent Yb too weakly, by about 0.6 eV for each Yb atom beyond its usual error, and divalent YbCl₂ by 0.4, in our tests against measurement. It also puts Yb's filled 4f levels too high, which narrows the gap of a compound of divalent Yb or closes it."], "values": {"formation_energy_eV_per_atom": -0.669, "energy_above_hull_meV_per_atom": 0, "cohesive_energy_eV_per_atom": 3.24, "band_gap_eV": 0.0, "states_at_fermi_level_per_eV_per_atom": 0.29, "unenhanced_sommerfeld_coefficient_mJ_per_K2_per_mol_of_atoms": 0.69, "density_g_per_cm3": 8.61, "volume_Å3_per_atom": 20.09, "magnetic_order": "none", "formation_energy_with_spin_orbit_eV_per_atom": -0.671, "band_gap_with_spin_orbit_eV": 0.0, "states_at_fermi_level_with_spin_orbit_per_eV_per_atom": null, "dimensions_of_bonding": 3, "is_polar": false, "nearest_neighbours_Å": {"Ga–Ga": 2.61, "Yb–Ga": 2.96}, "neighbours": {"Yb": "12 Ga (6 at 2.96 and 6 at 3.29 Å) and 2 Yb at 3.58 Å", "Ga": "4 Ga (3 at 2.61 and 1 at 3.00 Å) and 6 Yb (3 at 2.96 and 3 at 3.29 Å)"}, "lowest_mixture_of_other_formulas": [{"formula": "Yb5Ga9", "space_group": "Cmcm", "share_of_atoms": 0.718, "formation_energy_eV_per_atom": -0.641, "structure_is_by_analogy": true}, {"formula": "Yb3Ga8", "space_group": "Immm", "share_of_atoms": 0.282, "formation_energy_eV_per_atom": -0.546, "structure_is_from": "the Materials Project"}], "energy_above_that_mixture_meV_per_atom": -55}, "measured": ["Measured at an unlisted temperature: a = 4.453 Å and c = 7.197 Å (Tillard and Belin, Inorganic Chemistry, 2009; COD 4303251). The relaxed volume is 2.5% smaller. In the measured cell, the relaxed fractional coordinates put every atom within 0.01 Å of its measured place.", "The measured melting point is 1373 K (assessed by the Alloy Phase Diagram Program).", "Measured: volume 20.60 Å³/atom (293 K, diffraction)."], "structure": {"cell": {"a": 4.41, "c": 7.156}, "sites": [["Yb", "2b", 0, 0, 0.25], ["Ga", "4f", "1/3", "2/3", 0.0401]], "relaxed_in": "r²SCAN", "before_relaxation": {"source": "a measured one from the Crystallography Open Database", "space_group": "P6_3/mmc", "cell": {"a": 4.453, "c": 7.197}, "sites": [["Yb", "2b", 0, 0, 0.25], ["Ga", "4f", "1/3", "2/3", 0.0411]]}}, "notes_on_the_results": {"notes": ["DFT reaches this structure both by itself and after a learned potential has taken the relaxation's first steps. No distortion of lower symmetry was looked for, except any that an order of spins or orbitals brings, so the crystal may be unstable against one.", "The values with spin–orbit coupling rest on a further run, with no atom moved. All the others leave it out. The states vary steeply with energy near the Fermi level, so their average can be far from the density at that level itself.", "Only estimates put some other structures of this formula higher, so one may still be lower. They rest partly on a stored DFT result in VASP's r²SCAN, shifted by a fit to the scale of our DFT code's r²SCAN, and partly on a structure that a learned potential relaxed, and DFT didn't. The nearest are in space groups P6/mmm and Imma, and are estimated to lie about 35 and 35 meV per atom higher.", "The relaxed crystal is itself among the listed phases, one from the Materials Project, and the Materials Project or the COD lists a sample in its space group.", "No lower state came from starting with parallel spins.", "Its electrons could fill whole bands, but these overlap the next by at least 0.91 eV."]}, "run_times": {"relaxation_and_ground_state": ["Our DFT code, r²SCAN single point, 6 runs (6 atoms): from 7 s (320 k-points, light settings) to 49 s (100 k-points, spin-polarised) on 4 vCPUs (AMD EPYC), summing to 2.4 min.", "Our DFT code, r²SCAN relaxation, 2 runs (6 atoms, 405 k-points, spin-polarised, 14 steps): 2.3 to 2.4 min each on 16 vCPUs (AMD EPYC).", "Our DFT code, r²SCAN relaxation, 2 runs (6 atoms): 17 s (144 k-points, 4 steps) and 48 s (486 k-points, 5 steps) on 4 vCPUs (AMD EPYC).", "Our DFT code, r²SCAN single point with band energies (6 atoms, 486 k-points, bands at 155 k-points): 21 s on 4 vCPUs (AMD EPYC).", "Our DFT code, r²SCAN single point with density of states (6 atoms, 196 k-points, 1,568-point k-mesh for the density of states): 14 s on 4 vCPUs (AMD EPYC).", "Our DFT code, r²SCAN+SOC single point with density of states (6 atoms, 196 k-points, 1,568-point k-mesh for the density of states): 34 s on 16 vCPUs (AMD EPYC).", "Together these used 1.7 vCPU-hours."]}}